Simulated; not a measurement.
{"what": "The passage of one In atom through monolayer 1T-TiS₂ with no defect.", "series": ["Metals through monolayer 1T-TiS₂ with no defect (the metal changes)", "In through openings in monolayer 1T-TiS₂ (the opening changes)", "In through sheets with no defect (the sheet changes)"], "method": "Plane-wave PAW DFT in our DFT code, with a smooth cutoff about 360 eV, Gaussian smearing of 0.05 eV, a dipole correction and a search for lower electronic states at each minimum and top. Structures, and every value that names no other method, are from r²SCAN+rVV10 on a shifted 2×2 k-mesh, at its own lattice constant. The values of HSE06+rVV10, rev-vdW-DF2, RPBE are single points at those structures, and not their own minima or saddles. HSE06's rVV10 has our DFT code's own fitted damping. RPBE has no dispersion. Each value under energies includes the change that r²SCAN+rVV10 gave on a shifted 4×4 k-mesh. The periodic cell is neutral, with one guest, and the sheet free-standing, with no substrate, metal film or field. Energies are static, with no zero-point or thermal terms, and with collinear spin and no spin–orbit coupling.", "search": "The learned potential PET-MAD-S 1.6 proposed the structures: it dropped the atom on up to ten spots of each face (or of one, where they're alike) and put it at 16 random places in the sheet, all within 2.3 Å of the cell's middle, and relaxed 9 ways through, of which 2 had their minima relaxed in DFT. The minima and tops given here were then relaxed in r²SCAN+rVV10, with every atom free and the cell fixed, the tops by a climbing elastic band. The atom was also dropped on any of the usual sites that those lacked in r²SCAN+rVV10 itself. The path is the lowest over all those hops, which may be joined through copies by symmetry. Hops that looked far lower than the highest weren't climbed. No path was tried on which the atom stays behind in place of one of the sheet's, so a lower route may exist. The landings and the path were chosen on the coarser k-mesh. In choosing the deepest minimum, one more within 0.15 eV of the lowest was also compared on the finer one.", "lab_check": "The barriers are unchecked, as we found no measured one for a metal's passage through a known opening. Against related measurements, mostly on supported sheets or bulk crystals, r²SCAN+rVV10 missed two of our marks. Taking a top under the free atom's energy plus 0.3 eV as passable, it gave 4 of 5 reported outcomes (3 of them inferred with DFT's help), but not the only one that was blocked, Au at bilayer silica. For K on graphene it gave a binding 46% (0.46 eV) stronger, and a height just over 7% lower, than those on graphite, against marks of 25% and 7%. It met our marks on 6 bond lengths in graphene's holes (1.2% off on average; 4 are EXAFS fits of N-doped carbon powders) and on adatoms' sites and magnetism (5 of 6 right, but not Co's site).", "known_errors": "The search can miss a lower path or minimum. A second one, with other random starts and twice the effort, moved 5 of 58 random cases' barriers by over 0.1 eV: one down by 0.4 eV (53%), and four up by 8 to 14%. Another learned potential led DFT to a barrier over 0.1 eV lower in 2 of 27 (by 4 to 5%), and to such a deeper minimum in 1 of 28 (by 7% of its binding). Cells about twice as large moved 10 barriers by 0.05 eV on average (1.5% of their mean, but 45% of the smallest), and their binding energies by up to 7%, though the cases that depend most on the k-mesh weren't among them. In 4 cases VASP, on the same structures, differed by up to 0.02 eV in the barrier (at most 8%) and up to 0.13 eV in the binding energy (29% of that one).", "definitions": "A minimum counts if the guest has pulled none of the sheet's atoms from its place, or else only where no other was found. A landing is the lowest such one that an atom dropped from that side relaxed into, which can lie within the sheet, or at which the proposed paths stopped at over 1.9 Å from the middle on that side, if the way from there has the same top. A barrier is the path's top over that landing, so it leaves out the energy to get away again afterwards. The binding energy is the free atom's and the empty sheet's, less that of the deepest minimum that counts, which needn't lie on the path. A height is over the sheet's middle plane, as that lies about the atom. The solid metal is tetragonal In.", "empty_sheet": {"cell": "Ti16S32", "unstrained_lattice_constant_A": 3.411, "faces_are_alike": true, "widest_straight_channel_radius_to_the_nuclei_A": 1.14, "cell_moment_muB": {"r²SCAN+rVV10": 0.0, "HSE06+rVV10": 0.0, "rev-vdW-DF2": 0.0, "RPBE": 0.0}, "work_function_of_the_upper_face_eV": 5.98}, "free_atom_moment_muB": {"r²SCAN+rVV10": 1.0, "HSE06+rVV10": 1.0, "rev-vdW-DF2": 1.0, "RPBE": 1.0}, "outcome": "In r²SCAN+rVV10 the cell's moment is 0 μB at the upper landing and 3 at the top, so the barrier assumes that the spin changes freely on the way.", "energies": {"barrier_from_above_eV": {"r²SCAN+rVV10": 4.42, "HSE06+rVV10": 4.13, "rev-vdW-DF2": 4.5, "RPBE": 4.47}, "binding_energy_eV": {"r²SCAN+rVV10": 2.97, "HSE06+rVV10": 2.79, "rev-vdW-DF2": 2.9, "RPBE": 2.38}, "top_over_the_free_atom_eV": {"r²SCAN+rVV10": 1.45, "HSE06+rVV10": 1.34, "rev-vdW-DF2": 1.59, "RPBE": 2.09}, "deepest_minimum_over_the_solid_metal_eV": {"r²SCAN+rVV10": -0.32}, "top_over_the_solid_metal_eV": {"r²SCAN+rVV10": 4.1}}, "agreement": {"barrier_from_above": "The 4 functionals span 0.37 eV (8% of r²SCAN+rVV10's value), and agree on the sign.", "binding_energy": "The 4 functionals span 0.59 eV (20% of r²SCAN+rVV10's value), and agree on the sign.", "top_over_the_free_atom": "The 4 functionals span 0.75 eV (52% of r²SCAN+rVV10's value), and agree on the sign."}, "rates": {"about": "log₁₀ of the passages a second of an atom at the upper landing, by Arrhenius's law with an assumed, and not calculated, attempt frequency of 10¹³ per second. It leaves out getting away on the far side, and the atom's leaving by easier ways.", "at_100_C": {"r²SCAN+rVV10": -46.7, "HSE06+rVV10": -42.8, "rev-vdW-DF2": -47.8, "RPBE": -47.4, "spread_in_decades": 5.0}, "at_400_C": {"r²SCAN+rVV10": -20.1, "HSE06+rVV10": -17.9, "rev-vdW-DF2": -20.7, "RPBE": -20.5, "spread_in_decades": 2.8}}, "landing_from_above": {"height_A": 3.45, "nearest_neighbours_A": {"S": [2.83, 2.84, 2.84]}, "guest_hirshfeld_moment_muB": 0.0, "guest_bader_charge_e": 0.76, "largest_move_of_a_sheet_atom_A": 0.07, "cell_moment_muB": {"r²SCAN+rVV10": 0.0, "HSE06+rVV10": 0.0, "rev-vdW-DF2": 0.0, "RPBE": 0.0}, "work_function_of_the_upper_face_eV": 5.17}, "top_of_the_path": {"height_A": 0.0, "nearest_neighbours_A": {"S": [2.41, 2.41], "Ti": [2.62, 2.62, 3.22]}, "guest_hirshfeld_moment_muB": 0.04, "guest_bader_charge_e": 1.17, "sheet_bonds_opened": ["S–Ti from 2.45 to 4.38 Å", "S–Ti from 2.45 to 4.39 Å"], "largest_move_of_a_sheet_atom_A": 1.22, "cell_moment_muB": {"r²SCAN+rVV10": 3.0, "HSE06+rVV10": 3.0, "rev-vdW-DF2": 2.75, "RPBE": 2.92}, "work_function_of_the_upper_face_eV": 5.69, "energy_of_bending_the_sheet_alone_eV": 5.08}, "path": {"about": "From above to below, in r²SCAN+rVV10, without the finer mesh. Energies count from the landing from above, and the images' include the smearing's entropy.", "steps": [{"minimum_eV": 0.0, "height_A": 3.45, "nearest_neighbours_A": {"S": [2.83, 2.84, 2.84]}}, {"hop": "not climbed, as it looked far lower than the highest"}, {"minimum_eV": 2.26, "height_A": 1.83, "nearest_neighbours_A": {"S": [2.35, 2.35, 2.55], "Ti": [3.07]}}, {"hop": "climbed", "top_eV": 4.45, "images_height_A": [1.83, 3.24, 3.58, 3.07, 1.4, 0.0, -1.44, -3.01, -3.45], "images_eV": [2.25, 0.86, 0.1, 1.02, 3.45, 4.45, 3.37, 1.17, 0.0], "images_cell_moment_muB": [2.9, 0.0, 0.0, 0.0, 3.0, 3.0, 2.9, 0.0, 0.0], "its_dips_relaxed": [{"minimum_eV": 0.0, "height_A": 3.46, "nearest_neighbours_A": {"S": [2.83, 2.84, 2.84]}}]}, {"minimum_eV": 0.0, "height_A": -3.45, "nearest_neighbours_A": {"S": [2.83, 2.84, 2.84]}}], "higher_paths_tops_eV": [4.51]}, "structures": {"about": "Cartesian positions in Å, from r²SCAN+rVV10, of the guest and of 24 of the sheet's atoms about its way.", "cell": [[13.645, 0.0, 0.0], [-6.822, 11.817, 0.0], [0.0, 0.0, 17.0]], "empty": ["Ti -0.84 1.50 0.00", "S 0.86 0.50 1.41", "S -0.86 -0.50 -1.41", "S -0.86 3.44 1.41", "S -2.55 2.47 -1.41", "Ti 0.84 -1.50 0.00", "S 2.55 -2.47 1.41", "S 0.86 -3.44 -1.41", "Ti 2.54 1.45 0.00", "S 4.26 0.49 1.41", "S 2.56 -0.49 -1.41", "Ti 0.87 4.46 0.00", "S 2.56 3.45 1.41", "S 0.85 2.45 -1.41", "Ti 4.28 -1.45 0.00", "S 4.27 2.47 -1.41", "S -4.27 -2.47 1.41", "Ti -4.28 1.45 0.00", "S -2.56 0.49 1.41", "S -4.26 -0.49 -1.41", "Ti -0.87 -4.46 0.00", "Ti -2.54 -1.45 0.00", "S -0.85 -2.45 1.41", "S -2.56 -3.45 -1.41"], "landing_from_above": ["In -0.87 -0.49 3.44", "Ti -0.85 1.50 -0.04", "S 0.86 0.50 1.41", "S -0.85 -0.50 -1.41", "S -0.86 3.44 1.41", "S -2.56 2.46 -1.41", "Ti 0.88 -1.50 -0.05", "S 2.55 -2.46 1.41", "S 0.86 -3.46 -1.41", "Ti 2.59 1.50 -0.01", "S 4.26 0.49 1.42", "S 2.57 -0.49 -1.41", "Ti 0.85 4.45 0.00", "S 2.55 3.45 1.42", "S 0.87 2.46 -1.41", "Ti 4.27 -1.48 0.00", "S 4.28 2.46 -1.40", "S -4.26 -2.46 1.40", "Ti -4.31 1.50 -0.02", "S -2.57 0.50 1.40", "S -4.27 -0.49 -1.41", "Ti -0.86 -4.48 -0.01", "Ti -2.58 -1.49 -0.04", "S -0.85 -2.47 1.40", "S -2.55 -3.46 -1.41"], "top_of_the_path": ["In 0.01 0.00 0.00", "Ti -1.01 2.21 0.97", "S 0.82 0.94 2.06", "S -0.82 -0.94 -2.06", "S -0.91 4.12 2.03", "S -2.35 2.53 -1.00", "Ti 1.01 -2.22 -0.97", "S 2.35 -2.53 1.00", "S 0.91 -4.13 -2.03", "Ti 2.62 1.79 0.52", "S 4.27 0.39 1.51", "S 2.46 -0.37 -1.39", "Ti 0.86 4.71 0.31", "S 2.66 3.71 1.75", "S 0.68 2.49 -0.80", "Ti 4.18 -1.46 -0.08", "S 4.13 2.42 -1.19", "S -4.13 -2.42 1.19", "Ti -4.17 1.46 0.08", "S -2.46 0.37 1.39", "S -4.27 -0.39 -1.51", "Ti -0.87 -4.71 -0.31", "Ti -2.62 -1.79 -0.52", "S -0.68 -2.49 0.80", "S -2.66 -3.71 -1.75"]}, "run_times": ["relaxation with r²SCAN+rVV10 in our DFT code (3 atoms): 6 s on 8 vCPUs (AMD EPYC).", "starting structures, relaxed by the learned potential PET-MAD-S 1.6 (48 atoms): 31 s on 4 vCPUs (AMD EPYC).", "r²SCAN+rVV10 relaxations in our DFT code, with searches for lower electronic states, 10 runs (48 to 49 atoms): 74 to 265 s each on 16 vCPUs (AMD EPYC).", "a search for resting places and paths, by the learned potential PET-MAD-S 1.6 (49 atoms): 377 s on 8 vCPUs (AMD EPYC).", "r²SCAN+rVV10 climbing elastic band in our DFT code, with a search for lower electronic states at its top, 2 runs (49 atoms): 699 to 1,003 s each on 16 vCPUs (AMD EPYC, Intel Xeon).", "single points in our DFT code, with searches for lower electronic states, by r²SCAN+rVV10, rev-vdW-DF2, RPBE, 5 runs (1 to 49 atoms): 186 to 930 s each on 16 vCPUs (AMD EPYC, AMD EPYC 9755, Intel Xeon).", "HSE06+rVV10 single point in our DFT code, started from r²SCAN+rVV10's, with searches for lower electronic states, 4 runs (1 to 49 atoms): 27 to 75 s each on one H200.", "single points in our DFT code, with searches for lower electronic states, by r²SCAN+rVV10 (48 atoms): 76 s on 16 vCPUs (AMD EPYC).", "r²SCAN+rVV10 relaxation of the solid metal in our DFT code (1 atoms): 25 s on 8 vCPUs (AMD EPYC)."]}